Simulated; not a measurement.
{"formula": "ZrS2", "space_group": "P-3m1", "property": "point defect", "of": {"defect": "S vacancy"}, "method": {"name": "r²SCAN+rVV10 supercell at one k-point, searched from several starting structures in PBEsol, corrected for its size, and set against HSE06's band edges, with the energies of the states that are stable or nearly so from a larger supercell of 108 atoms", "program": "VASP 6.6.1, with our DFT code for the band edges and the permittivity, and pydefect 0.10.1 for the correction", "known_error": "Seven anion vacancies' levels were 0.6 eV from measured ones on average; formation energies were 0.5 eV off for Schottky and Frenkel pairs, nearly all in halides, and a like calculation of neutral oxygen vacancies was 0.8 eV off; those tests had no larger supercell."}, "notes": ["Charges from +2 to 0 were calculated, in a supercell of 54 atoms whose images lie 11.0 Å apart. There, at one mean-value k-point, away from Γ, VASP relaxed five defect structures with PBEsol, and then, with r²SCAN+rVV10, the best at each charge that the defect held. A relaxation stops, often at its first step in the second functional, once it is predicted to gain under 4 meV more in the first or 8 meV in the second, and that gain is counted. One that runs out of steps may have up to 50 meV left. The size correction (after Kumagai and Oba) uses a static permittivity of 6 to 43 by axis.", "The remaining notes are on the crystal's structure and ground state.", "The gap in r²SCAN+rVV10 is typically 20 to 30% too narrow, by our tests."], "caution": "Some of these results are doubtful; see the notes after them.", "values": {"host_band_gap_eV": 1.68, "stable_charges": [2, 1], "further_charges_may_be_stable": true, "transition_levels": [{"charges": "+2/+1", "above_valence_band_eV": null, "below_conduction_band_eV": null}], "formation_energy_with_fermi_level_at_valence_band_top_eV": {"+2": -0.68, "+1": null}, "formation_energy_with_fermi_level_in_mid_gap_eV": 1.0, "growth_for_these_energies": {"favours_the_defect": "most", "chemical_potentials_from_elements_at_0_K_eV": {"S": -1.3}, "in_equilibrium_with": ["solid Zr₅S₈ (structure by analogy)"]}, "opposite_growth": {"chemical_potentials_from_elements_at_0_K_eV": {"S": -0.37}, "in_equilibrium_with": ["solid ZrS₃ from the Materials Project"], "adds_to_formation_energy_eV": 0.93}}, "structure": {"cell": {"a": 3.674, "c": 5.862}, "sites": [["Zr", "1a", 0, 0, 0], ["S", "2d", "1/3", "2/3", 0.2461]], "relaxed_in": "r²SCAN+rVV10", "starting_structure": "a calculated one from the Materials Project"}, "ground_state": {"method": "r²SCAN+rVV10", "program": "our DFT code", "energy_above_hull_meV_per_atom": 0, "magnetic_order": "none"}, "notes_on_the_results": {"notes": ["Aligned by the mean electrostatic potential, HSE06's valence-band top lies 0.31 eV below r²SCAN+rVV10's, and its conduction-band bottom 0.20 eV above r²SCAN+rVV10's, whose gap is 1.17 eV with the supercell's settings. Unless it is said below, a deep level stays put while those edges move, so its depth changes by that edge's shift.", "With r²SCAN+rVV10, VASP also relaxed the states that are stable or nearly so in a larger supercell, of 108 atoms whose images lie 14.0 Å apart, and corrected them likewise. That changed their energies by −0.38 eV at +2. The results include those changes, while the structures and any other state's energy are the first cell's. Counting from the valence-band top, the first cell alone gave (+2/+1) not settled; (+1/0) not settled. A still larger cell might move the formation energy by up to as much again, either way.", "The level (+2/+1) isn't settled: at a charge of +1, the search for a trapped electron found only one that has at most a quarter of its orbital on any one atom, and whose depth this method can't give. It isn't known whether the defect can turn negative.", "At a charge of +2, its 3 nearest Zr (at first 2.57 Å away) move about 0.35 Å outwards.", "These further numbers aren't settled. A state at a charge of +1 isn't counted, since a carrier might trap itself more deeply. If it is counted, then by r²SCAN+rVV10's own states, at +2 and +1, (+2/+1) lies 0.10 eV inside the conduction band. A carrier in a wide orbital is counted from its band edge there, and moves with it from r²SCAN to HSE06. The energy of an electron in a wide orbital depends on the cell. At its one k-point, the perfect crystal's lowest empty level lies 0.19 eV above the conduction-band bottom. At a charge of +1 the search for a trapped electron found one that is bound by 0.26 eV, but only 21% of it lies on its leading atom. The distortion that traps the electron costs 0.63 eV, so that its light would peak at 0.79 eV.", "Whether a charge more negative than +1 is stable isn't known, since that turns on an energy that this method can't give.", "These numbers aren't settled, and are only for information. With the Fermi level at the valence-band top, the formation energy came out at 0.92 eV or less at a charge of +1 and 2.58 eV or less at 0. A bound isn't a run's energy, but that of the next charge with a weakly bound carrier added.", "With the Fermi level less than 0.34 eV above the valence-band top its energy is below zero, so it would form until it had pushed the Fermi level back."]}, "run_times": {"this_property": ["Our DFT code, r²SCAN single point, 2 runs (3 atoms): 5 s (144 k-points) and 6 s (700 k-points) on 4 vCPUs (AMD EPYC).", "Our DFT code, r²SCAN single point with band energies, 3 runs (3 atoms): from 3 s (144 k-points, bands at 41 k-points) to 6 s (144 k-points, bands at 127 k-points) on 4 vCPUs (AMD EPYC), summing to 13 s.", "Our DFT code, HSE06 single point with band energies (3 atoms, 288 k-points, bands at 3 k-points): 21 s on 16 vCPUs (AMD EPYC).", "Our DFT code, r²SCAN DFPT Γ-point phonons, permittivity and Born charges with their ground state (3 atoms, 288 k-points, 288-point k-mesh for the density and further k-points of its own for the field's response): 17 s on 4 vCPUs (AMD EPYC).", "pydefect, finite-size charge corrections, 9 runs: 2 to 3 s each on 4 vCPUs, summing to 21 s.", "Its runs, timed or not, include those on the perfect crystal, and any on an element, but not those behind its hull of competing phases."]}}